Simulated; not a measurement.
{"formula": "NiSb2O6", "space_group": "P4_2/mnm", "property": "effective masses", "method": {"name": "r²SCAN+U without spin–orbit coupling or phonons, as the bare bands' conductivity masses, averaged over each edge's carriers at 300 K", "program": "The DFT code and BoltzTraP2 26.3.1"}, "notes": ["A carrier's mass is the harmonic mean over directions.", "The distance to the next band is the least at one k-point, among the states within 0.1 eV of the edge.", "The masses are averaged over magnetic domains.", "The moments are held in their order, which a real crystal may have lost at 300 K. Another order, even of nearly the same energy, can halve or double a heavy mass.", "These masses can depend strongly on the U, and with the same U two codes differed by a quarter in one of our tests. Real carriers in such a crystal may hop as small polarons, which are left out.", "The remaining notes are on the crystal's structure and ground state.", "In our tests on oxides of divalent Mn or Ni, the gap in r²SCAN with a U was mostly too narrow, by up to 1.8 eV.", "r²SCAN+U can choose the wrong magnetic order, or give one to a crystal that really has none."], "caution": "Some of these results are doubtful; see the notes after them.", "values": {"electron_mass_mₑ": 0.29, "electron_masses_by_direction_mₑ": {"in the ab plane": 0.3, "along c": 0.26}, "electron_density_of_states_mass_mₑ": 0.28, "effective_density_of_conduction_states_at_300_K_per_cm3": 3.8e+18, "distance_to_the_next_conduction_band_of_its_spin_eV": 2.12, "hole_mass_mₑ": 13, "hole_masses_by_direction_mₑ": {"in the ab plane": 16, "along c": 8.7}, "hole_density_of_states_mass_mₑ": 17, "effective_density_of_valence_states_at_300_K_per_cm3": 1.7e+21, "distance_to_the_next_valence_band_of_its_spin_eV": 0.0}, "structure": {"cell": {"a": 4.661, "c": 9.255}, "sites": [["Ni", "2a", 0, 0, 0], ["Sb", "4e", 0, 0, 0.3323], ["O", "4f", 0.3097, 0.3097, 0], ["O", "8j", 0.302, 0.302, 0.3284]], "relaxed_in": "r²SCAN+U (U = 2.4 eV on Ni)", "starting_structure": "a calculated one from the Materials Project"}, "ground_state": {"method": "r²SCAN+U", "program": "dft", "energy_above_hull_meV_per_atom": 0, "magnetic_order": "antiferromagnetic"}, "notes_on_the_results": {"notes": ["HSE06 puts a band edge in another valley, so the masses may differ from these.", "The magnetic cell is twice as large as the crystal's primitive cell. That folds the bands, so the next band can be the same one, brought from another wavevector."], "on_the_method": {"known_error": "We have no test on magnets or on bands as narrow as its holes', whose masses depend strongly on the functional and the U, and whose real carriers often hop as small polarons."}}, "run_times": {"this_property": ["r²SCAN+U single point with band energies, 9 runs (36 atoms, 96 k-points, spin-polarised): from 64 s (bands at 63 k-points) to 11 min (bands at 160 k-points) on 16 vCPUs, summing to 34 min.", "BoltzTraP2, band interpolation and Boltzmann transport (36 atoms, 22 bands, 424 irreducible k-points): 21 s on 4 vCPUs (AMD EPYC).", "Together these used 9.1 vCPU-hours."]}}